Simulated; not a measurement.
{"formula": "YbIrSb", "space_group": "Pnma", "property": "magnetic ground state among collinear orders", "method": {"name": "r²SCAN", "program": "dft", "known_error": "On compounds of Ce, Yb and the actinides in our tests, it told rightly whether a magnet has a net moment or is an antiferromagnet in 29 of 41, and gave moments to 30 of 43 that have no magnetic order."}, "notes": ["The moments are spins alone, and a site's is that within a sphere whose radius is about 0.4 of its atom's shortest bond.", "The values with spin–orbit coupling rest on a further run, with no atom moved and the spins started along c. All the others leave it out.", "r²SCAN binds trivalent Yb too weakly, by about 0.6 eV for each Yb atom beyond its usual error, and divalent YbCl₂ by 0.4, in our tests against measurement. It also puts Yb's filled 4f levels too high, which narrows the gap of a compound of divalent Yb or closes it."], "caution": "Some of these results are doubtful; see the notes after them.", "structure": {"cell": {"a": 7.158, "b": 4.539, "c": 7.771}, "sites": [["Yb", "4c", 0.0129, 0.25, 0.1956], ["Ir", "4c", 0.2965, 0.25, 0.9106], ["Sb", "4c", 0.1813, 0.25, 0.5866]], "relaxed_in": "r²SCAN", "starting_structure": "a calculated one from the Materials Project"}, "values": {"magnetic_order": "ferromagnetic", "kind_of_order_is_decided_in_this_method": false, "net_moment_μB_per_formula_unit": 0.28, "magnetisation_T": 0.052, "site_moments_μB": {"Yb": 0.28}, "spin_polarisation_at_fermi_level_percent": -64, "with_spin_orbit": {"sizes_of_spin_moments_μB": {"Yb": 0.19}, "net_spin_moment_μB_per_formula_unit": 0.19}, "without_it_on_the_same_k_points": {"sizes_of_spin_moments_μB": {"Yb": 0.28}, "net_spin_moment_μB_per_formula_unit": 0.29}, "list_of_orders": [{"order": "spins opposed in all of the Yb–Yb pairs at 3.68 Å, none at 3.80 Å and none at 4.55 Å", "energy_meV_per_magnetic_atom": -0.6}, {"order": "spins opposed in all of the Yb–Yb pairs at 3.68 Å, all at 3.80 Å and none at 4.55 Å", "energy_meV_per_magnetic_atom": -0.5}, {"order": "spins opposed in half of the Yb–Yb pairs at 3.68 Å, half at 3.80 Å and none at 4.55 Å", "energy_meV_per_magnetic_atom": -0.3}, {"order": "spins opposed in none of the Yb–Yb pairs at 3.68 Å, all at 3.80 Å and none at 4.55 Å", "energy_meV_per_magnetic_atom": -0.2}, {"order": "parallel spins", "energy_meV_per_magnetic_atom": 0}]}, "ground_state": {"method": "r²SCAN", "program": "dft", "energy_above_hull_meV_per_atom": 0}, "notes_on_the_results": {"notes": ["By their coarse meshes of k-points, the list's energies can be several meV off.", "The polarisation is averaged over about 0.1 eV, and is negative since it favours the minority spin.", "The magnetic order is undecided, since the lowest states are too close to rank with confidence. The values are for one of them. DFT often gives a metal weak moments that the real one lacks, so this one's may not be real.", "This is the lowest state found from 11 collinear starts. The list's distances and energies, per Yb, are from rougher runs with fewer k-points, on the structure relaxed from parallel spins. With the two compared states relaxed and with the full k-points, the best other state lies within 0.1 meV per Yb of it. The list leaves out further states, from +0.3 up.", "Spin–orbit coupling takes the ground state's density of states at the Fermi level from 1.48 to 2.21 per eV per atom. So large a change may come from a sharp peak, and is then unreliable."]}}